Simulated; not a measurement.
{"formula": "KLiYF5", "space_group": "P2_1/c", "property": "point defect", "of": {"defect": "Zr on Y's site"}, "method": {"name": "r²SCAN supercell at one k-point, searched from several starting structures in PBEsol, corrected for its size, and set against HSE06's band edges", "program": "VASP 6.6.1, with our DFT code for the band edges and the permittivity, and pydefect 0.10.1 for the correction"}, "notes": ["Charges from +1 to −1 were calculated, in a supercell of 96 atoms whose images lie 10.6 Å apart. There, at one mean-value k-point, away from Γ, VASP relaxed eleven defect structures with PBEsol, and then, with r²SCAN, the best at each charge that the defect held. A relaxation stops, often at its first step in the second functional, once it is predicted to gain under 4 meV more in the first or 8 meV in the second, and that gain is counted. One that runs out of steps may have up to 50 meV left. The size correction (after Kumagai and Oba) uses a static permittivity of 6.5 to 6.7 by axis.", "Where Zr has a partly filled d or f shell, its levels are less sure, since r²SCAN misplaces such a shell.", "The remaining notes are on the crystal's structure and ground state.", "The gap of a halide in r²SCAN is typically 25 to 35% too narrow, by our tests."], "caution": "Some of these results are doubtful; see the notes after them.", "structure": {"cell": {"a": 6.447, "b": 11.697, "c": 6.269, "beta": 113.58}, "sites": [["K", "4e", 0.0551, 0.1508, 0.0408], ["Li", "4e", 0.4394, 0.745, 0.5391], ["Y", "4e", 0.3176, 0.5026, 0.18], ["F", "4e", 0.044, 0.5095, 0.8249], ["F", "4e", 0.276, 0.6966, 0.2218], ["F", "4e", 0.2908, 0.175, 0.7834], ["F", "4e", 0.3345, 0.5331, 0.549], ["F", "4e", 0.4619, 0.1058, 0.4627]], "relaxed_in": "r²SCAN", "starting_structure": "a measured one from the Crystallography Open Database"}, "values": {"host_band_gap_eV": 9.56, "stable_charges": [1, 0, -1], "transition_levels": [{"charges": "+1/0", "above_valence_band_eV": 7.25, "below_conduction_band_eV": 2.32}, {"charges": "0/-1", "above_valence_band_eV": 9.37, "below_conduction_band_eV": 0.2}], "formation_energy_with_fermi_level_at_valence_band_top_eV": {"+1": -6.38, "0": 0.86, "-1": 10.23}, "formation_energy_with_fermi_level_in_mid_gap_eV": -1.6, "growth_for_these_energies": {"favours_the_defect": "most", "chemical_potentials_from_elements_at_0_K_eV": {"Zr": 0.0, "Y": -2.23}, "in_equilibrium_with": ["elemental Zr", "solid LiF from the Materials Project", "solid KY₂F₇ from the Materials Project", "solid K₂ZrF₆ from the Materials Project"]}, "unpaired_electrons": {"+1": 0, "0": 1, "-1": 0}, "capture_of_a_carrier": {"charge_before": 0, "captures": "hole", "zero_phonon_line_eV": 7.25, "relaxation_energy_eV": 1.61, "mean_phonon_energy_meV": 55, "huang_rhys_factor": 29.3, "classical_barrier_to_nonradiative_capture_eV": 4.92, "emission_peak_if_radiative_eV": 5.63, "emission_width_at_300_K_eV": 0.79}}, "ground_state": {"method": "r²SCAN", "program": "our DFT code", "energy_above_hull_meV_per_atom": 0, "magnetic_order": "none"}, "notes_on_the_results": {"notes": ["Aligned by the mean electrostatic potential, HSE06's valence-band top lies 1.06 eV below r²SCAN's, and its conduction-band bottom 0.31 eV above r²SCAN's, whose gap is 8.19 eV with the supercell's settings. Unless it is said below, a deep level stays put while those edges move, so its depth changes by that edge's shift.", "At a charge of +1, it has 8 F at 2.06 to 2.18 Å, where Y had 8 F at 2.20 to 2.32 Å. At a charge of 0, with one unpaired electron and 93% of the atoms' spin on one Zr, it has 8 F at 2.16 to 2.30 Å, where Y had 8 F at 2.20 to 2.32 Å. At a charge of −1, it has 8 F at 2.13 to 2.46 Å, where Y had 8 F at 2.20 to 2.32 Å, and one F atom has moved 0.8 Å off its site.", "At a charge of 0 the defect can capture a hole from the valence-band top, which frees 7.25 eV. The atoms then move, by 2.7 amu^½ Å in mass-weighted distance, and give 1.61 eV to phonons, so the emission peaks at 5.63 eV. Of that relaxation, 0.58 eV is the correction for the cell's size, mostly for the ions' polarisation beyond it. The motion and its forces are only those within the cell. By the forces that set off that motion, the phonons' mean energy is 55 meV, and so the Huang–Rhys factor is 29. That makes the band 0.70 eV wide at half its height in the cold, and 0.79 eV at 300 K. The two states' parabolas cross 4.9 eV up, which is the classical barrier to capture without light. Any error in HSE06's gap passes into these energies. Stiff modes rule the phonons' mean energy, so the Huang–Rhys factor is a lower bound. The hole is taken from its band's edge, though by this method it first traps itself in this crystal, by 2.01 eV, which would lower the zero-phonon line by as much. In our tests in GaN, this method's emission peaks were 0.15 to 0.9 eV too low.", "F₂ is taken as no richer than at 1000 K and 1 bar, and all else is at 0 K. With the Fermi level less than 6.38 eV above the valence-band top its energy is below zero, so it would form until it had pushed the Fermi level back.", "The level (0/−1) lies inside r²SCAN's own conduction band, and would leave the gap if it moved with that edge to HSE06's. By this method, the last electron at a charge of −1 is bound hardly more deeply, if at all, than one that traps itself in the perfect crystal, which gains 0.84 eV with its self-interaction avoided. So it may belong or pass to the host, and that charge may not be stable. Only the nearest neighbours are listed, so longer bonds may be left out. HSE06 often makes so wide a gap too narrow, by a few tenths of an eV or, in the widest, by over 2 eV, so levels may lie further from one edge or both than is given, and one just inside the true gap may be missed. The edges' error also passes into the formation energies of charged states, and of those with a shallow or localised carrier."], "on_the_method": {"known_error": "Twenty donors' levels were 0.15 eV from measured ones on average, but the seven deeper than 0.1 eV were 0.4 off and the worst 1.4; formation energies were 0.5 eV off for Schottky and Frenkel pairs, nearly all in halides, and a like calculation of neutral oxygen vacancies was 0.8 eV off."}}, "run_times": {"this_property": ["Our DFT code, r²SCAN single point (32 atoms, 24 k-points): 24 s on 4 vCPUs (Intel Xeon).", "Our DFT code, HSE06 single point with band energies (32 atoms, 12 k-points, bands at 3 k-points): 2.0 min on 16 vCPUs (Intel Xeon).", "Our DFT code, r²SCAN single point with band energies (32 atoms, 48 k-points, bands at 4 k-points): 14 s on 16 vCPUs (Intel Xeon).", "Our DFT code, r²SCAN DFPT Γ-point phonons, permittivity and Born charges with their ground state (32 atoms, 24 k-points, further k-points of its own for the field's response): 87 s on 16 vCPUs (AMD EPYC).", "pydefect, finite-size charge corrections, 12 runs: 2 to 3 s each on 4 vCPUs (AMD EPYC), summing to 26 s.", "Its runs, timed or not, include those on the perfect crystal, and any on an element, but not those behind its hull of competing phases."]}}